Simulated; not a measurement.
{"defect": "interstitial H", "place": "4.8 Å into the amorphous Al₂O₃ from interface 1, the Ga face, (0001), of Al₀.₂₅Ga₀.₇₅N under Al₂O₃", "stack": "Al₂O₃ on Al₀.₂₅Ga₀.₇₅N(0001)", "series": ["interstitial H in a stack of Al₂O₃ on Al₀.₂₅Ga₀.₇₅N(0001), by its depth at interface 2, the N face, (000-1), of Al₀.₂₅Ga₀.₇₅N under Al₂O₃"], "model": "The clean cell has 285 atoms and is 11.5 × 11.5 Å in the plane. It repeats 13 Å of Al₀.₂₅Ga₀.₇₅N and 11 Å of amorphous Al₂O₃, with no vacuum. The cell is a periodic stack of 13 Å of Al₀.₂₅Ga₀.₇₅N(0001), at GaN's r²SCAN lattice in the plane, and 11 Å of amorphous Al₂O₃, of about 3.2 g/cm³. The alloy's Al atoms lie at random, while its band edges are those of an ordered crystal. The channel's two faces have 12 N–Al, 10 Ga–O, 4 Al–O, 3 N–H and 1 Ga–H bonds. The film has just enough oxygen to close every shell. The learned potentials NEP89 and PET-MAD melted the film and cooled it over about 110 ps, with restraints that kept the faces' chosen bonds, the layers and a small dipole, and hindered its crystallising. It was chosen from several such quenches for a clean gap and a weak field in the channel, in r²SCAN, as Al₂O₃ on GaN(0001), whose elements were then changed. r²SCAN made and undid 24 defects in it, to let it settle, and relaxed its atoms and its period. A real interface has many local structures, and this is only one model. The disorder of so small a cell leaves a built-in field of about 0.6 V/nm in the film, in HSE06, which shifts its levels with depth. The Al₂O₃ has partly ordered, following the crystal, with its O in five planes, so it is no true glass, though its band edges are taken as the glass's.", "method": "Plane-wave PAW DFT in our DFT code, with waves that fade out about a cutoff of 510 eV and end at 561, the one k-point (¼, ¼, ¼) and 0.01 eV of Gaussian smearing. The meta-GGA r²SCAN and the screened hybrid HSE06 each relaxed all the atoms, at a fixed lattice. The learned potential PET-MAD, which knows no charge, relaxed 70 starts near this site and proposed 30 forms. Rough neutral single points, and then the relaxed states' orbitals, suggested which charges could be stable with the Fermi level between about -0.7 and 4.8 eV on HSE06's scale below. No charge past ±4 was tried, nor past ±2 in a cell that differs from the clean one only by an O atom or an added H. r²SCAN relaxed the likeliest forms, and some that were built by rule, with the charge +1, 0 or −1. In each charge that it held, it also relaxed any new form among the lowest two that another learned potential found from those forms and 32 or more distortions. That search had two rounds, whose starts and forms are counted together, repeats included. The second had more and other distortions, and handed up to twice as many forms to r²SCAN. HSE06 relaxed the lowest of them and further starts, with the charge +1, 0 or −1. Each charge's lowest state was then solved again, in every functional, with a free spin and a search for lower electronic states. A charge counts only if it stays at the defect. Its periodic images are removed by this study's own solution of Komsa and Pasquarello's model, with a Gaussian charge and a fitted dipole between layers of calculated permittivity, lined up at the far atoms. As a check, HSE06 relaxed each state again in a cell of twice the area, without that search. A layer's band edges are calculated apart, in the same functional on a k-mesh, and lined up by the potential at its inner atoms. They are the bulk material's, and lack a thin layer's confinement, though a monolayer's are those of the lone sheet. A crystal's have r²SCAN's shift from spin–orbit coupling, which nothing else has, and a glass's lie in the tails of its bands. No energy has vibrations or temperature.", "known_errors": "Against 10 measured levels of dangling bonds at Si and SiC under SiO₂, HSE06 was 0.58 eV off on average (28% of the gap). That failed our check, as it did no better between like cases than predicting no change. On Si its +1/0 levels were on average 0.31 eV too low (28%), and its 0/−1 levels 0.13 eV too high (12%). On SiC those of a C adatom over a second-layer C, which may not be the measured centre, were 2.01 eV too high (62%). On the hollow site, which was tried afterwards, its +1/0 level was 0.43 eV too low (13%), and its 0/−1 level 0.92 eV too high (28%). Against 46 measured levels of main-group defects in bulk crystals, placed in the middle of such stacks' channels, HSE06 gave a value for 43, and was 0.13 eV off on average (7% of the gap). That missed our marks, but beat predicting no change between like cases. Against 24 measured levels of transition metals placed likewise, HSE06 was 0.18 eV off on average (13% of the gap). That passed our check. Against 9 measured levels in insulators, which are less surely assigned, HSE06 gave a value for 7, and was 0.54 eV off on average (8% of the insulator's calculated gap), mostly too low. That missed our marks, but beat predicting no change between like cases. Against 36 measured valence offsets at insulators, HSE06 was 0.73 eV off on average (36% of their size), mostly too low. That missed our marks, but beat predicting no change between like cases. HSE06's isotropic hyperfine couplings were a median of 22% from 9 measured ones. That missed our marks, but beat predicting no change between like cases. This stack's HSE06 barrier for holes from Al₀.₂₅Ga₀.₇₅N into amorphous Al₂O₃, at its (0001) face, is 0.77 eV (77%) under the median of 2 laboratories' measurements. This stack's HSE06 barrier for electrons from Al₀.₂₅Ga₀.₇₅N into amorphous Al₂O₃, at its (0001) face, is 0.64 eV (30%) under one laboratory's measurement. A 4×4 k-mesh moved r²SCAN's formation energies of seven defects by up to 0.03 eV (about 1%) in a stack on Si that is 12 Å wide, and a Si vacancy's by 0.18 eV (about 5%) in one of 11 Å. The search for forms had one round unless the method says two, and it can miss a lower one, above all in a glass. After one round, a harder search put some charge over 0.1 eV lower in r²SCAN in 18 of 70 random defects, by 0.55 eV on average (19% of those formation energies) and up to 1.3. After two, a third round did so in 8 of 50 others, by 0.47 eV on average (23% of those formation energies) and up to 1.0. A state with fewer than two unpaired electrons had our DFT code's light search for lower electronic states, and its standard one lowered none of 180 such states. In 139 defects, VASP's r²SCAN levels on the same structures differed by 0.02 eV on average (0.8% of the first layer's HSE06 gap).", "notes": ["In HSE06's charge 0 the H is no atom or hydride, but still a proton on an anion, and each electron beyond charge +1 lies on the stack's own atoms beside it.", "The defect may have further levels in its own layer's wider gap, since a charge whose orbital lies in the bands of Al₀.₂₅Ga₀.₇₅N can't be kept on it here.", "At a level outside the gap of Al₀.₂₅Ga₀.₇₅N, one of the two charges would in time give its carrier to those bands. It stays at the defect here, since this thin cell's gap is wider or its own atoms hold it."], "conventions": "Edges, levels and orbitals count from each functional's own valence edge of Al₀.₂₅Ga₀.₇₅N, where that layer comes nearest to the defect. A formation energy has the Fermi level there, and exchanges atoms with H₂ molecules. Atoms keep their numbers in the clean stack. The near atoms' places count from the defect's centre, with z across the layers. Each is at its periodic image nearest that, so a bond may cross the cell's edge. An IAO charge is an atom's charge in our DFT code's intrinsic atomic orbitals. A distortion includes any shift of whole layers against each other, which so small a cell can exaggerate.", "band_edges_eV": {"HSE06": {"Al₀.₂₅Ga₀.₇₅N": {"valence": 0.0, "conduction": 3.71}, "amorphous Al₂O₃": {"valence": -0.61, "conduction": 4.83}}, "HISS": {"Al₀.₂₅Ga₀.₇₅N": {"valence": 0.0, "conduction": 4.6}, "amorphous Al₂O₃": {"valence": -0.82, "conduction": 5.69}}, "TASK": {"Al₀.₂₅Ga₀.₇₅N": {"valence": 0.0, "conduction": 3.67}, "amorphous Al₂O₃": {"valence": -0.46, "conduction": 5.66}}, "r²SCAN": {"Al₀.₂₅Ga₀.₇₅N": {"valence": 0.0, "conduction": 2.89}, "amorphous Al₂O₃": {"valence": -0.34, "conduction": 4.04}}, "G₀W₀ from HSE06, in the bulk crystal, on HSE06's scale, with no like correction to the defect's levels": {"known_error": "G₀W₀'s edges aren't shown to be better than the hybrids'. It has no vertex terms or vibrations, its gap of Si is 1.41 eV, or 26% over the 1.12 measured at room temperature, and a start from r²SCAN made seven crystals' gaps 6 to 15% narrower.", "Al₀.₂₅Ga₀.₇₅N": {"valence": -0.83, "conduction": 3.65}}}, "lowest held charges as the Fermi level rises through the gap of Al₀.₂₅Ga₀.₇₅N": {"HSE06": ["+1", "−1"], "HISS": ["+1", "−1"], "TASK": ["+1", "−1"], "r²SCAN": ["+1", "−1"]}, "charge_transition_levels": [{"charges": "+1/0", "eV": {"HSE06": 4.66, "HISS": 5.25, "TASK": 4.47, "r²SCAN": 4.03}, "against Al₀.₂₅Ga₀.₇₅N": {"over the conduction edge": ["HSE06", "HISS", "TASK", "r²SCAN"]}, "in_HSE06": {"both_charges_can_be_the_lowest": false, "mass_weighted_distortion_angstrom_root_u": 3.4, "from the edges of Al₀.₂₅Ga₀.₇₅N, eV": {"over_valence": 4.66, "under_conduction": -0.95}, "from the edges of amorphous Al₂O₃, eV": {"over_valence": 5.27, "under_conduction": 0.17}, "at the fixed atoms of charge 0": {"vertical_level_eV": 2.76, "relaxation_energy_eV": 1.9}, "eV in a cell of twice the area": 4.64}}, {"charges": "+1/−1", "eV": {"HSE06": 3.27, "HISS": 3.72, "TASK": 2.79, "r²SCAN": 2.64}, "against Al₀.₂₅Ga₀.₇₅N": {"in the gap": ["HSE06", "HISS", "TASK", "r²SCAN"]}, "in_HSE06": {"both_charges_can_be_the_lowest": true, "mass_weighted_distortion_angstrom_root_u": 8.7, "note": "The two charges differ in their bonds, so the distortion and any relaxation energy include that rebonding, which may have a barrier.", "from the edges of Al₀.₂₅Ga₀.₇₅N, eV": {"over_valence": 3.27, "under_conduction": 0.45}, "from the edges of amorphous Al₂O₃, eV": {"over_valence": 3.88, "under_conduction": 1.56}, "eV in a cell of twice the area": 3.27}}, {"charges": "0/−1", "eV": {"HSE06": 1.87, "HISS": 2.19, "TASK": 1.11, "r²SCAN": 1.24}, "against Al₀.₂₅Ga₀.₇₅N": {"in the gap": ["HSE06", "HISS", "TASK", "r²SCAN"]}, "in_HSE06": {"both_charges_can_be_the_lowest": false, "mass_weighted_distortion_angstrom_root_u": 9.0, "note": "The two charges differ in their bonds, so the distortion and any relaxation energy include that rebonding, which may have a barrier.", "from the edges of Al₀.₂₅Ga₀.₇₅N, eV": {"over_valence": 1.87, "under_conduction": 1.84}, "from the edges of amorphous Al₂O₃, eV": {"over_valence": 2.48, "under_conduction": 2.95}, "eV in a cell of twice the area": 1.9}}], "U = E(q+1) + E(q−1) − 2E(q), in eV, by q": {"0": {"HSE06": -2.79, "HISS": -3.05, "TASK": -3.35, "r²SCAN": -2.79}}, "charge_states": [{"charge": "+1", "formation_energy_eV": {"HSE06": -2.71, "HISS": -3.24, "r²SCAN": -2.03}, "in_HSE06": {"net_spin_moment_mu_B": 0, "atoms": [{"atom": "H286", "bonds_angstrom": {"O263": 0.985}, "iao_charge": 0.37}, {"atom": "Al173", "bonds_angstrom": {"O265": 1.761, "O221": 1.822, "O172": 1.847, "O201": 1.853, "O243": 2.092}, "iao_charge": 1.3, "iao_charge_in_the_clean_stack": 1.31}, {"atom": "O263", "bonds_angstrom": {"H286": 0.985, "Al252": 1.858, "Al248": 1.895}, "bond_angles_degrees": [100.4, 110.1, 149.5], "iao_charge": -0.77, "iao_charge_in_the_clean_stack": -0.89}], "new_bonds_angstrom": {"Al173–O243": 2.09, "O263–H286": 0.99}, "broken_bonds_angstrom": {"Al173–O263": 2.92}, "largest_move_of_a_host_atom_angstrom": {"within 5 Å": 0.49, "beyond": 0.19}, "included_correction_for_periodic_images_eV": 0.11, "near_atoms_angstrom": {"H286": [0.17, 0.81, 0.66], "O263": [-0.73, 0.46, 0.87], "O212": [0.87, 0.12, -1.7], "Al252": [-1.75, 1.33, -0.41], "O201": [1.62, 1.59, 0.58], "Al231": [2.34, 0.11, -0.4], "Al248": [-0.61, -0.77, 2.31], "O225": [-1.82, 0.22, -1.87], "O274": [2.24, -1.46, 0.51], "O281": [-0.12, -2.33, 1.58], "Al230": [-0.6, -0.92, -2.61], "O221": [1.18, -0.11, 2.62], "O197": [-0.96, -2.4, -1.65], "Al178": [-0.71, -2.99, -0.02], "Al173": [1.43, 1.68, 2.42], "Al213": [1.18, 1.5, -2.8], "O181": [-1.34, 2.76, -1.45], "O172": [0.03, 2.89, 2.46], "O265": [2.88, 2.57, 2.86], "O243": [1.29, 1.56, 4.5]}}, "change of HSE06's formation energy in a cell of twice the area, eV": 0.03, "higher_forms_without_the_electronic_search": {"r²SCAN": [{"eV_higher": 0.77, "net_spin_moment_mu_B": 0, "new_bonds_angstrom": {"Al173–O243": 2.24, "O212–H286": 1.03}, "broken_bonds_angstrom": {"Al173–O263": 2.93, "O212–Al230": 2.37}}, {"eV_higher": 1.02, "net_spin_moment_mu_B": 0, "new_bonds_angstrom": {"O274–H286": 1.01}, "broken_bonds_angstrom": {"Al194–O274": 2.42}}]}}, {"charge": "0", "formation_energy_eV": {"HSE06": 1.95, "HISS": 2.01, "r²SCAN": 2.0}, "in_HSE06": {"net_spin_moment_mu_B": 1, "atoms": [{"atom": "H286", "bonds_angstrom": {"O263": 0.967}, "iao_charge": 0.37}, {"atom": "Al248", "bonds_angstrom": {"O193": 1.782, "O281": 1.884, "O263": 1.953, "O254": 1.966, "O221": 1.993}, "iao_charge": 1.07, "iao_charge_in_the_clean_stack": 1.31}, {"atom": "Al173", "bonds_angstrom": {"O265": 1.805, "O221": 1.821, "O201": 1.829, "O172": 1.837, "O243": 2.228}, "iao_charge": 1.27, "iao_charge_in_the_clean_stack": 1.31}, {"atom": "O263", "bonds_angstrom": {"H286": 0.967, "Al252": 1.824, "Al248": 1.953}, "bond_angles_degrees": [101.4, 115.4, 143.0], "iao_charge": -0.76, "iao_charge_in_the_clean_stack": -0.89}], "new_bonds_angstrom": {"Al173–O243": 2.23, "O263–H286": 0.97}, "broken_bonds_angstrom": {"Al173–O263": 3.11}, "largest_move_of_a_host_atom_angstrom": {"within 5 Å": 0.82, "beyond": 0.15}, "hirshfeld_spins": {"Al248": 0.26, "Al192": 0.15, "Al173": 0.08, "O172": 0.06}, "hyperfine_couplings_MHz": [{"atom": "Al248", "isotope": "Al-27", "isotropic": 387.8, "principal_values": [367.8, 367.9, 427.8]}, {"atom": "O172", "isotope": "O-17", "isotropic": -103.4, "principal_values": [-115.1, -97.6, -97.5]}, {"atom": "Al192", "isotope": "Al-27", "isotropic": 90.9, "principal_values": [83.3, 83.7, 105.8]}, {"atom": "O221", "isotope": "O-17", "isotropic": -94.5, "principal_values": [-105.0, -89.3, -89.2]}], "localised_orbitals": [{"eV": 3.42, "spin": "up", "filling": 1.0, "share_on_the_near_atoms": 0.47, "largest_shares": {"Al248": 0.27, "Al192": 0.13, "O172": 0.08, "O221": 0.06}}], "included_correction_for_periodic_images_eV": 0.0, "near_atoms_angstrom": {"H286": [0.0, 0.0, 0.0], "O263": [-0.74, 0.19, 0.59], "O212": [0.84, 0.14, -1.7], "Al252": [-1.74, 1.32, -0.45], "O201": [1.66, 1.64, 0.53], "Al231": [2.37, 0.17, -0.38], "Al248": [-0.63, -0.59, 2.37], "O274": [2.24, -1.43, 0.5], "O225": [-1.86, 0.26, -1.96], "O281": [-0.13, -2.25, 1.64], "Al230": [-0.62, -0.91, -2.63], "O221": [1.29, -0.11, 2.64], "Al178": [-0.71, -2.89, 0.03], "O197": [-0.97, -2.36, -1.63], "Al173": [1.36, 1.69, 2.33], "O181": [-1.3, 2.75, -1.45], "Al213": [1.16, 1.54, -2.79], "O193": [-2.33, -1.12, 2.43], "O172": [0.07, 3.0, 2.44], "O254": [-0.52, -1.03, 4.29], "O265": [2.85, 2.57, 2.84], "O243": [1.34, 1.58, 4.56]}}, "change of HSE06's formation energy in a cell of twice the area, eV": 0.01, "higher_forms_without_the_electronic_search": {"r²SCAN": [{"eV_higher": 0.22, "net_spin_moment_mu_B": 1, "new_bonds_angstrom": {"O263–H286": 1.06}, "broken_bonds_angstrom": {"Al173–O263": 2.89}}, {"eV_higher": 0.28, "net_spin_moment_mu_B": 1, "new_bonds_angstrom": {"Al178–H286": 1.93}, "broken_bonds_angstrom": {"Al173–O263": 2.78}}, {"eV_higher": 0.33, "net_spin_moment_mu_B": 1, "new_bonds_angstrom": {"Al173–O243": 2.21, "Al192–O263": 2.04, "O263–H286": 1.09}, "broken_bonds_angstrom": {"Al196–O234": 2.55, "Al252–O263": 2.94}}]}}, {"charge": "−1", "formation_energy_eV": {"HSE06": 3.82, "HISS": 4.21, "r²SCAN": 3.24}, "in_HSE06": {"net_spin_moment_mu_B": 0, "atoms": [{"atom": "H286", "bonds_angstrom": {"Al252": 1.616}, "iao_charge": -0.26}, {"atom": "Al252", "bonds_angstrom": {"H286": 1.616, "O181": 1.821, "O227": 1.841, "O225": 1.876, "O239": 1.955}, "iao_charge": 1.16, "iao_charge_in_the_clean_stack": 1.34}, {"atom": "O263", "bonds_angstrom": {"Al248": 1.719, "Al192": 1.81, "Al173": 1.858}, "bond_angles_degrees": [107.2, 109.1, 143.7], "iao_charge": -0.93, "iao_charge_in_the_clean_stack": -0.89}], "new_bonds_angstrom": {"Al173–O243": 2.26, "Al192–O263": 1.81, "Al252–H286": 1.62}, "broken_bonds_angstrom": {"Al252–O263": 3.17}, "largest_move_of_a_host_atom_angstrom": {"within 5 Å": 1.33, "beyond": 0.18}, "localised_orbitals": [{"eV": 0.26, "spin": "both", "filling": 1.0, "share_on_the_near_atoms": 0.88, "largest_shares": {"H286": 0.42, "O263": 0.21, "O225": 0.07}}], "included_correction_for_periodic_images_eV": 0.12, "near_atoms_angstrom": {"H286": [-0.77, 0.15, 0.26], "O212": [0.82, 0.11, -1.79], "Al252": [-1.68, 1.26, -0.48], "Al231": [2.24, 0.17, -0.37], "O201": [1.54, 1.63, 0.53], "Al248": [-0.62, -0.67, 2.53], "O274": [2.23, -1.44, 0.51], "O281": [-0.13, -2.22, 1.64], "O263": [-0.63, 1.04, 2.5], "O225": [-1.92, 0.3, -2.07], "Al230": [-0.64, -0.88, -2.64], "Al178": [-0.72, -2.83, 0.02], "O197": [-1.01, -2.34, -1.65], "Al173": [1.12, 1.66, 2.34], "O221": [1.42, -0.16, 2.76], "O181": [-1.28, 2.75, -1.46], "Al213": [1.14, 1.54, -2.81], "O227": [-3.4, 0.69, -0.15], "O239": [-2.26, 2.68, 0.74], "Al192": [-1.71, 2.5, 2.56]}}, "change of HSE06's formation energy in a cell of twice the area, eV": 0.03, "higher_forms_without_the_electronic_search": {"HSE06": [{"eV_higher": 0.19, "net_spin_moment_mu_B": 0, "new_bonds_angstrom": {"Al178–H286": 1.64, "Al192–O263": 2.09}}], "r²SCAN": [{"eV_higher": 0.09, "net_spin_moment_mu_B": 0, "new_bonds_angstrom": {"Al178–H286": 1.58, "Al192–O263": 2.13, "Al194–O281": 1.95}, "broken_bonds_angstrom": {"Al178–O281": 2.59}}, {"eV_higher": 0.13, "net_spin_moment_mu_B": 0, "new_bonds_angstrom": {"Al178–H286": 1.64, "Al192–O263": 2.08}}, {"eV_higher": 0.53, "net_spin_moment_mu_B": 0, "new_bonds_angstrom": {"Al173–O243": 2.19, "Al173–H286": 1.84, "Al194–H286": 1.7}, "broken_bonds_angstrom": {"Al173–O263": 3.08, "Al248–O254": 2.86}}, {"eV_higher": 1.27, "net_spin_moment_mu_B": 0, "new_bonds_angstrom": {"O176–Al178": 1.99, "Al178–H286": 1.55, "Al192–O263": 2.11, "Al194–O281": 1.88, "O207–Al273": 2.19, "O215–Al222": 2.23}, "broken_bonds_angstrom": {"Al178–O207": 3.55, "Al178–O281": 3.46, "Al220–O282": 2.42}}]}}], "agreement_of_the_functionals": {"formation_energies_of_one_sign": "3 of 3"}, "run_times": ["r²SCAN relaxation in our DFT code, 27 runs (285 to 286 atoms): 55 to 1,652 s each on 16 vCPUs (AMD EPYC, Intel Xeon, Intel Xeon 6975P-C).", "search of the defect's forms with the learned potential PET-MAD, 2 runs (286 atoms): 330 to 415 s each on 16 vCPUs (Intel Xeon).", "r²SCAN single point with a search for lower states in our DFT code, 3 runs (285 to 286 atoms): 111 to 232 s each on 16 vCPUs (AMD EPYC).", "r²SCAN rough single points on the proposed forms in our DFT code, 4 runs (286 atoms): 87 to 240 s each on 16 vCPUs (AMD EPYC, AMD EPYC 9755, Intel Xeon).", "relaxations with a learned potential, and not DFT, 6 runs (286 atoms): 9 to 20 s each on one shared H100.", "r²SCAN single point with a search for lower states in our DFT code, 2 runs (286 atoms): 12 s each on one H100.", "r²SCAN relaxation in our DFT code, 9 runs (286 atoms): 11 to 19 s each on one H100.", "HSE06 relaxation in our DFT code, 4 runs (285 to 286 atoms): 322 to 441 s each on 16 vCPUs (AMD EPYC, Intel Xeon).", "HSE06 single point with a search for lower states in our DFT code (285 atoms): 36 s on one H200.", "HSE06 relaxation in our DFT code (286 atoms): 779 s on 32 vCPUs (Intel Xeon).", "HSE06 single point with a search for lower states in our DFT code, 5 runs (286 atoms): 722 to 2,188 s each on 32 vCPUs (AMD EPYC, Intel Xeon).", "HISS single point with a search for lower states in our DFT code, 3 runs (286 atoms): 717 to 1,118 s each on 32 vCPUs (AMD EPYC, Intel Xeon).", "HISS single point with a search for lower states in our DFT code (285 atoms): 59 s on one H200.", "TASK single point with a search for lower states in our DFT code, 4 runs (285 to 286 atoms): 141 to 343 s each on 16 vCPUs (AMD EPYC, Intel Xeon 6975P-C).", "HSE06 relaxation in our DFT code (570 atoms): 31 s on one H200.", "HSE06 relaxation in our DFT code, 3 runs (571 atoms): 755 to 1,644 s each on 60 vCPUs (AMD EPYC)."]}